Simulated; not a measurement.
{"formula": "Y4FeSn", "space_group": "P-1", "property": "electric field gradients and quadrupole couplings", "method": {"name": "r²SCAN", "program": "dft", "known_error": "In our tests on 74 crystals, none a known magnet or with a U, 83 quadrupole couplings lay typically 10% from the measured ones, but small ones can be far off, and in four salts with nearly degenerate d orbitals Fe's Mössbauer splittings were mostly 1.6 to 3 times too large."}, "notes": ["The gradients are for atoms at rest. Vzz is the tensor's principal value of largest size. A site's number counts its element's sites in the structure's order.", "Spin–orbit coupling is left out, which can move the gradients at and beside Sn. In our tests it moved some heavy elements' by next to nothing, and Bi's in Bi₂Se₃ by over half.", "The gradients are those of the magnetic state, whose order, uneven filling of the orbitals or slight distortion can give a site a gradient or an asymmetry that the structure's symmetry forbids. Where it makes a site's atoms differ, the largest is given.", "The remaining notes are on the crystal's structure and ground state.", "r²SCAN puts the magnetic metals Cr, Fe and Co too low in energy beside many of their compounds, so one that has been made can seem unstable, most of all where that element is among its competing phases.", "r²SCAN can give a metal moments that are too large, or that the real one lacks, and can choose the wrong order."], "caution": "Some of these results are doubtful; see the notes after them.", "values": {"sites": {"Y1": {"Vzz_1e21_V_per_m2": -5.09, "asymmetry": 0.85}, "Y2": {"Vzz_1e21_V_per_m2": -5.29, "asymmetry": 0.85}, "Y3": {"Vzz_1e21_V_per_m2": 7.19, "asymmetry": 0.14}, "Y4": {"Vzz_1e21_V_per_m2": -6.41, "asymmetry": 0.49}, "Fe": {"Vzz_1e21_V_per_m2": 1.2, "asymmetry": 0.17, "Vzz_axis": "along b"}, "Sn": {"Vzz_1e21_V_per_m2": 17.4, "asymmetry": 0.23}}}, "structure": {"cell": {"a": 6.127, "b": 7.546, "c": 8.488, "alpha": 111.29, "beta": 105.24, "gamma": 102.8}, "sites": [["Y", "2i", 0.0413, 0.3821, 0.2288], ["Y", "2i", 0.1916, 0.847, 0.2331], ["Y", "2i", 0.3187, 0.3231, 0.6372], ["Y", "2i", 0.3685, 0.1532, 0.9967], ["Fe", "2i", 0.3008, 0.5014, 1], ["Sn", "2i", 0.3048, 0.7947, 0.6002]], "relaxed_in": "r²SCAN", "starting_structure": "a calculated one from the Alexandria database"}, "ground_state": {"method": "r²SCAN", "program": "dft", "energy_above_hull_meV_per_atom": 105, "magnetic_order": "ferromagnetic", "kind_of_order_is_decided_in_this_method": false}, "notes_on_the_results": {"notes": ["By Löwdin's projections, Fe's d orbitals hold 6.76 electrons, and dxy + dx²−y² − (dxz + dyz)/2 − dz² is −0.05, with z along the axis of Vzz. These counts move charge from anions to cations, so they compare only between sites with like neighbours, and to about 0.03 electron. A positive imbalance makes Vzz more positive, but uneven p orbitals, which aren't counted, often outweigh it.", "At Y1, Y2, Y3, Y4 and Sn, a coarser mesh of k-points may change the gradient by up to a quarter, or by 0.04 × 10²¹ V/m² where it is small.", "Where the asymmetry is near 1, Vzz's sign and axis say little.", "The remaining notes are on the crystal's structure and ground state.", "The crystal's relaxation began in space group C2/c with 12 atoms in the primitive cell, and didn't keep that symmetry.", "The magnetic order is undecided, since an order that lay near or below parallel spins in rougher runs has no final run on this structure."]}, "run_times": {"this_property": ["r²SCAN single point with electric field gradients, 2 runs (24 atoms, spin-polarised): 5.8 min (144 k-points) and 13 min (336 k-points) on 16 vCPUs (Intel Xeon).", "r²SCAN single point (24 atoms, 144 k-points, spin-polarised): 5.5 min on 16 vCPUs (Intel Xeon).", "Together these used 6.5 vCPU-hours."]}}